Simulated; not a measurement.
{"formula": "SrFeRuAs2", "space_group": "I-4m2", "property": "Bader charges", "method": {"name": "r²SCAN, with Bader's analysis of the density", "program": "our DFT code", "known_error": "In our tests on over 100 crystals, our DFT code's and VASP's mean charges of an element differed by 0.01 e in the median, and by about 0.3 e at most, in perchlorates, where our DFT code's match a calculation with all the electrons."}, "notes": ["A Bader charge is not an oxidation state: in a salt it's usually smaller, and in an alloy it also counts how the atoms share the space.", "Our own script averages the atoms' charges, and gives any maximum of the density on a bond between two like atoms of a non-metal or metalloid to those atoms.", "Electrons between the atoms, as in an electride, count as an atom's unless the density has a maximum there.", "The remaining notes are on the crystal's structure and ground state.", "r²SCAN puts the magnetic metals Cr, Fe and Co too low in energy beside many of their compounds, so one that has been made can seem unstable, most of all where that element is among its competing phases.", "r²SCAN can give a metal moments that are too large, or that the real one lacks, and can choose the wrong order."], "structure": {"cell": {"a": 3.999, "c": 12.346}, "sites": [["Sr", "2a", 0, 0, 0], ["Fe", "2c", 0, 0.5, 0.25], ["Ru", "2d", 0, 0.5, 0.75], ["As", "4e", 0, 0, 0.3612]], "relaxed_in": "r²SCAN", "starting_structure": "a calculated one from the Open Quantum Materials Database"}, "values": {"mean_charges_e": {"Sr": 1.44, "Fe": 0.53, "Ru": -0.28, "As": -0.84}, "mean_basin_volumes_Å3": {"Sr": 19.1, "Fe": 12.5, "Ru": 19.1, "As": 24.0}}, "ground_state": {"method": "r²SCAN", "program": "our DFT code", "energy_above_hull_meV_per_atom": 59, "magnetic_order": "antiferromagnetic"}, "run_times": {"this_property": ["Our DFT code, r²SCAN single point with Bader charges (10 atoms, 504 k-points, spin-polarised): 77 s on 16 vCPUs (AMD EPYC)."]}}